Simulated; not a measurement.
{"formula": "Y3Cu2", "space_group": "P4/mbm", "property": "optical response and colour of a metal", "method": {"name": "r²SCAN", "program": "dft", "known_error": "In our tests on 21 metals, its reflectance near 633 nm missed the measured one by 4 percentage points in the median, but by 19 to 28 in copper, TiN and AuAl₂, and in an earlier test by 38 in VN."}, "notes": ["The spectrum is that of independent particles, without local fields or spin–orbit coupling. The free electrons' damping isn't calculated, but taken as 0.1 eV. The transitions between bands are smeared by 0.1 eV, and their lifetimes, which would smooth peaks and dips, are left out.", "A reflectance is a flat surface's at normal incidence, and the colour is that of its mirror reflection in daylight. They and ε are means over polarisations. The film is free-standing and has that mean ε, and the sunlight is AM1.5G. The sphere is far smaller than the wavelength, and a value for a range is a mean over photon energy. The dip is the lowest clear local minimum from 390 to 750 nm, and its place is only rough.", "r²SCAN puts the filled d bands of Cu too high, so any transitions from them begin too low, in a true metal by some tenths of an eV.", "The lowest plasmon is taken as the first energy at which ε₁ rises through zero with an ε₂ under 2, or under 5 if that zero is sharp. The strongest peak of energy loss can lie far higher. Over 8 eV ε₁ often grazes zero, so the plasmon can be many eV wide, and another zero could have counted. Its energy hasn't been tested against measurement."], "caution": "The crystal's structure or ground state is in some doubt; see the notes after the results.", "structure": {"cell": {"a": 7.108, "c": 4.666}, "sites": [["Y", "2a", 0, 0, 0], ["Y", "4h", 0.169, 0.669, 0.5], ["Cu", "4g", 0.3803, 0.8803, 0]], "relaxed_in": "r²SCAN", "starting_structure": "a guess, made by putting other elements into another crystal's structure, and relaxing or resizing it with learned potentials"}, "values": {"unscreened_plasma_energy_of_free_electrons_eV": 2.75, "least_unscreened_plasma_energy_over_polarisations_eV": 2.67, "polarisation_of_plasmon_and_onset": "none, as they are those of the mean ε", "lowest_plasmon_eV": 12.23, "interband_onset_eV": null, "reflectance_percent": {"450 nm": 42, "550 nm": 50, "633 nm": 63, "650 nm": 63}, "permittivity_at_633_nm": {"ε1": -9.1, "ε2": 14}, "dip_in_reflectance": {"wavelength_nm": 480, "reflectance_percent": 41}, "interband_ε2": {"0.5 eV": 56, "0.75 eV": 46, "1 eV": 35, "1.25 eV": 25, "1.5 eV": 27, "2 eV": 13, "3 eV": 9.3, "5 eV": 5.3}, "plasmonic_quality_−ε1/ε2_at_633_nm": 0.64, "colour_CIELAB": {"L*": 77, "a*": 7, "b*": 10, "C*": 13}, "sunlight_absorbed_by_an_opaque_piece_percent": 42, "daylight_through_a_10_nm_film_percent": 38, "width_of_hyperbolic_range_eV": 0.0, "absorption_of_a_small_sphere_in_water_um2_per_um3": {"400 to 700 nm": 22, "700 to 1350 nm": 5.6}, "mean_interband_ε2_from_800_to_2500_nm": 36}, "ground_state": {"method": "r²SCAN", "program": "dft", "energy_above_hull_meV_per_atom": 43, "magnetic_order": "none"}, "notes_on_the_results": {"notes": ["The free electrons' plasma energy is 2.75 eV (2.7 across c and 2.9 along c). The mean ε₁ first rises through zero at 3.00 eV, but with an ε₂ of 9.4 that is too damped to count as a plasmon. The lowest zero that is sharp, or has little loss, is the plasmon at 12.23 eV.", "Up to 8 eV, the mean ε₂ of the transitions between bands has a local peak of 4.4 at 7.0 eV. It is already over 1 at 0.3 eV, the lowest energy that is looked at, so no onset is given. A clear window, in which it stays under 1 just above the plasmon, is looked for only where the plasmon lies under 5 eV.", "At 633 nm, by axis, ε is −11 + 17i across c and −5.0 + 8.2i along c. Depending on the polarisation, it reflects 67% across c and 56% along c, a contrast of 11 points.", "Between 0.5 and 5 eV, a small sphere of it in water absorbs with its most prominent peak at 2.33 eV, where its cross-section for each volume is 26 μm² per μm³ and ε is −0.61 + 4.7i for the polarisation that absorbs most. By 5 eV that cross-section has risen further, to 95. The sphere's plasmon needs ε₁ near −3.5 and a small ε₂.", "From 2.40 eV to 4.00 eV, ε₁ is negative for one polarisation and positive for another, and that is the widest of several such stretches. But to count as hyperbolic it has to be larger in size than ε₂ in both, and no such range is 0.05 eV wide. Within that stretch it comes nearest at 3.19 eV, where ε is −3.5 + 9.0i across c and 5.1 + 12i along c.", "The remaining notes are on the crystal's structure and ground state.", "Another structure of this formula, one from Alexandria in space group Cmmm, lies 7 meV per atom below the crystal."]}, "run_times": {"this_property": ["r²SCAN single point with independent-particle optics (10 atoms, 250 k-points, 168 bands, k·p interpolation between the k-points): 1.7 min on 4 vCPUs (Intel Xeon)."]}}